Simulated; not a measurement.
{"formula": "LaRhO3", "space_group": "Pnma", "property": "self-trapping of a carrier as a small polaron", "of": {"carrier": "hole"}, "method": {"name": "r²SCAN supercell at one k-point, searched from several distortions in PBEsol, with the carrier's self-interaction avoided by taking its energy from an orbital of the distorted, neutral cell and its forces from a run with a twentieth of it", "program": "VASP 6.6.1, with our DFT code for the permittivities", "known_error": "In 34 cases in oxides and halides, of which only three were free holes, it agreed with measurement on whether a carrier traps itself."}, "notes": ["A starting distortion around a single atom was calculated for Rh and O, and for no other element. Much of the valence-band top lies on Rh."], "caution": "The crystal's structure or ground state is in some doubt; see the notes after the results.", "values": {"trapping_energy_eV": 0.0}, "structure": {"cell": {"a": 5.751, "b": 7.904, "c": 5.516}, "sites": [["La", "4c", 0.0616, 0.25, 0.4843], ["Rh", "4a", 0, 0, 0], ["O", "4c", 0.4759, 0.25, 0.5966], ["O", "8d", 0.2004, 0.5493, 0.6951]], "relaxed_in": "r²SCAN", "starting_structure": "a measured one from the Crystallography Open Database"}, "ground_state": {"method": "r²SCAN", "program": "our DFT code", "energy_above_hull_meV_per_atom": 0, "magnetic_order": "none"}, "notes_on_the_results": {"notes": ["The supercell has 80 atoms, and its images lie 11.0 Å apart. In that cell, at one mean-value k-point, away from Γ, VASP relaxed six starting distortions with PBEsol, in which none bound the hole, and then the likeliest of them with r²SCAN. In r²SCAN, at that k-point, the undistorted cell's highest filled orbital is 70% on Rh and 26% on O, counting only what lies within spheres about the atoms.", "No self-trapped hole was found. From the likeliest starting structure it spread too far to count as localised in both functionals, even when the forces that it exerts on the atoms were artificially increased. So the trapping energy is given as 0. A large polaron, wider than the cell, isn't ruled out.", "The remaining notes are on the crystal's structure and ground state.", "Learned potentials relaxed some other structures of this formula and put them higher, and DFT didn't calculate them, so one may still be lower.", "In our tests on compounds of Rh, Ir, Pd, Pt or Au with oxygen or a halogen, so narrow a gap in r²SCAN was typically 45 to 65% narrower than HSE06's, which may itself be too wide."]}, "run_times": {"this_property": ["Our DFT code, r²SCAN single point (20 atoms, 36 k-points): 9 s on 4 vCPUs (AMD EPYC).", "Our DFT code, r²SCAN DFPT Γ-point phonons, permittivity and Born charges with their ground state (20 atoms, 96 k-points, further k-points of its own for the field's response): 2.0 min on 16 vCPUs (AMD EPYC).", "pydefect, finite-size charge corrections, 3 runs: 2 s each on 4 vCPUs (AMD EPYC), summing to 6 s."]}}